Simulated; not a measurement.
{"formula": "Na2MnScS4", "space_group": "P2/m", "property": "magnetic ground state among collinear orders", "method": {"name": "r²SCAN", "program": "dft", "known_error": "On metals of V to Ni other than oxides and halides in our tests, it told rightly whether a magnet has a net moment or is an antiferromagnet in 82 of 96, made strong magnets' net moments 14% too large on average, and gave moments to 13 of 22 that have no magnetic order. Its competing phases and elements may have used any of our builds. Put on one zero, their energies agreed within 0.13 meV per atom in nine of ten, but about one magnetic run in fifty ended in another state."}, "notes": ["The moments are spins alone, and a site's is that within a sphere whose radius is about 0.4 of its atom's shortest bond.", "A label such as S2 counts that element's sites, in the structure's order.", "The polarisation is averaged over about 0.1 eV.", "Without a U, r²SCAN can turn an insulating sulfide or selenide with moments into a metal, as r²SCAN did GaV₄S₈ in our tests, though most such metals had no gap in HSE06 either.", "r²SCAN can give a metal moments that are too large, or that the real one lacks, and can choose the wrong order."], "caution": "Some of these results are doubtful; see the notes after them.", "structure": {"cell": {"a": 6.318, "b": 3.725, "c": 6.878, "beta": 107.48}, "sites": [["Na", "1a", 0, 0, 0], ["Na", "1e", 0.5, 0.5, 0], ["Mn", "1f", 0, 0.5, 0.5], ["Sc", "1g", 0.5, 0, 0.5], ["S", "2m", 0.2331, 0, 0.7135], ["S", "2n", 0.2485, 0.5, 0.2896]], "relaxed_in": "r²SCAN", "starting_structure": "a calculated one from the Alexandria database"}, "values": {"magnetic_order": "ferromagnetic", "kind_of_order_is_decided_in_this_method": true, "net_moment_μB_per_formula_unit": 4.0, "magnetisation_T": 0.3, "site_moments_μB": {"Mn": 3.82, "S2": -0.04}, "spin_polarisation_at_fermi_level_percent": 100, "whole_band_gap_of_the_insulating_spin_eV": 1.95, "list_of_orders": [{"order": "parallel spins", "energy_meV_per_magnetic_atom": 0}, {"order": "spins opposed in none of the Mn–Mn pairs at 3.73 Å, none at 6.32 Å and all at 6.88 Å", "energy_meV_per_magnetic_atom": 7.8}, {"order": "spins opposed in none of the Mn–Mn pairs at 3.73 Å, half at 6.32 Å and none at 6.88 Å", "energy_meV_per_magnetic_atom": 23}, {"order": "spins opposed in all of the Mn–Mn pairs at 3.73 Å, all at 6.32 Å and all at 6.88 Å", "energy_meV_per_magnetic_atom": 31}]}, "ground_state": {"method": "r²SCAN", "program": "dft", "energy_above_hull_meV_per_atom": 33}, "notes_on_the_results": {"notes": ["By their coarse meshes of k-points, the list's energies can be several meV off.", "This is the lowest state found from ten collinear starts. The list's distances and energies, per Mn, are from rougher runs with fewer k-points, on the structure relaxed from parallel spins. With the full k-points, and relaxed only where that promised a gain, the best other state lies 6.2 meV per Mn higher. The list leaves out further states, from +36 up.", "It is a half-metal, with its gap in the minority spin."]}}